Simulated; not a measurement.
{"formula": "Ce2NiGa12", "space_group": "P4/nbm", "property": "altermagnetism and spin splitting", "method": {"name": "r²SCAN", "program": "dft", "known_error": "Its classing of a given order agreed with a second analysis for all 137 antiferromagnets in our tests, so it is as sure as the calculated order and structure."}, "notes": ["In the calculated order, spins are opposed in half of the Ce–Ce pairs at 4.26 Å and in half at 6.02 Å. The real crystal's pattern can be another.", "The remaining notes are on the crystal's structure and ground state.", "r²SCAN leaves the 4f electron of trivalent Ce at the Fermi level, which can make an insulator a metal. A partly filled 4f shell has several states in r²SCAN, and a calculation can end in one that is up to 0.1 eV per atom above the lowest.", "r²SCAN can give a metal moments that are too large, or that the real one lacks, and can choose the wrong order."], "caution": "The crystal's structure or ground state is in some doubt; see the notes after the results.", "values": {"is_altermagnet": false, "largest_spin_moment_within_a_sphere_μB": 0.97, "best_other_order_less_best_altermagnet_meV_per_magnetic_atom": -17}, "structure": {"origin_choice": 2, "cell": {"a": 6.02, "c": 15.37}, "sites": [["Ce", "4h", 0.75, 0.25, 0.2432], ["Ni", "2c", 0.75, 0.25, 0], ["Ga", "4g", 0.25, 0.25, 0.1811], ["Ga", "4g", 0.25, 0.25, 0.3401], ["Ga", "8m", 0.0003, 0.9997, 0.0832], ["Ga", "8m", 0.0718, 0.9282, 0.5718]], "relaxed_in": "r²SCAN", "starting_structure": "a measured one from the Crystallography Open Database"}, "ground_state": {"method": "r²SCAN", "program": "dft", "energy_above_hull_meV_per_atom": 0, "magnetic_order": "antiferromagnetic"}, "notes_on_the_results": {"notes": ["It isn't an altermagnet, since a translation takes one spin's atoms to the other's, which makes the two spins' bands the same at every k-point. Of the orders that were searched, the best altermagnet lies 17 meV per Ce higher. That compares the best order of each sort on the structure and k-points of the search's rougher runs, and so leaves out what each gains by relaxing.", "The remaining notes are on the crystal's structure and ground state.", "In its magnetic order, a distortion shifts atoms by up to 0.01 Å, which is averaged out in the structure that is given."]}}